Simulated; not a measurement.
{"formula": "KNp(AsO4)2", "space_group": "C2/m", "property": "band gap", "method": {"name": "HSE06, without phonons or spin–orbit coupling", "program": "dft", "known_error": "We have no test on such magnets, and in our tests on four magnetic dioxides of actinides HSE06 missed the measured gap by 0.3 eV on average."}, "notes": ["The least direct gap is taken within one spin.", "HSE06's band edges were sought on its k-mesh, at points where the ground state's bands lie at or near their edges, and where its own levels pointed to a narrower gap. So a place that symmetry doesn't fix is usually taken from those bands, and is only rough.", "Spin–orbit coupling, which is left out, splits a partly filled f shell, and may change this gap markedly.", "Coordinates of k are in the reciprocal axes of the conventional cell.", "The remaining notes are on the crystal's structure and ground state.", "A partly filled 5f shell has several states in r²SCAN, and a calculation can end in one that is up to 0.1 eV per atom above the lowest, with another gap and another ranking of the magnetic orders. An order of the 5f electrons can distort a crystal far more here than it really does: in our tests it strained a cubic one by 3.5%.", "The ground state's moments on neptunium are the spins alone, without the orbital moments that spin–orbit coupling brings. The real moments on neptunium, and their order, may be quite different, or they may vanish.", "r²SCAN puts the filled 5f levels of neptunium too high and the empty ones too low, so the real gap may be much wider than r²SCAN's, as it was by 1.5 to 2 eV in our tests of three dioxides.", "r²SCAN can choose the wrong magnetic order, or give one to a crystal that really has none."], "caution": "The crystal's structure or ground state is in some doubt; see the notes after the results.", "structure": {"cell": {"a": 9.816, "b": 5.593, "c": 7.619, "beta": 91.45}, "sites": [["K", "2a", 0, 0, 0], ["Np", "2c", 0, 0, 0.5], ["As", "4i", 0.3253, 0, 0.2409], ["O", "4i", 0.1621, 0, 0.309], ["O", "4i", 0.3401, 0, 0.0291], ["O", "8j", 0.0977, 0.2579, 0.6583]], "relaxed_in": "r²SCAN", "starting_structure": "a calculated one from the Alexandria database"}, "values": {"band_gap_eV": 2.96, "gap_type": "indirect, but nearly direct", "valence_top_at": "Γ", "conduction_bottom_at": "zone-boundary point k = (1, 0, 0)", "least_direct_gap_eV": 2.98, "least_direct_gap_at": "near k = (0, 0.47, 0)", "band_gap_with_spin_orbit_eV": null}, "ground_state": {"method": "r²SCAN", "program": "dft", "energy_above_hull_meV_per_atom": 42, "band_gap_eV": 1.0, "band_gap_with_spin_orbit_eV": 0.83, "magnetic_order": "ferromagnetic", "kind_of_order_is_decided_in_this_method": false}, "notes_on_the_results": {"notes": ["Both edges belong to the majority spin.", "HSE06 with spin–orbit coupling isn't set up here for magnets. The change that the coupling makes in r²SCAN would leave a gap of 2.78 eV, but what it does to this partly filled shell there needn't hold in HSE06.", "The remaining notes are on the crystal's structure and ground state.", "The crystal's relaxation began in space group P-3m1 with 12 atoms in the primitive cell, and didn't keep that symmetry.", "The magnetic order is undecided, since the lowest states are too close to rank with confidence."]}, "run_times": {"this_property": ["HSE06 single point with band energies, 2 runs (12 atoms, 36 k-points, bands at 6 k-points, spin-polarised): 2.5 to 4.5 min each on 16 vCPUs (Intel Xeon).", "PBEsol+U single point, 2 runs (12 atoms, 18 k-points, spin-polarised): 11 to 15 s each on 4 vCPUs (Intel Xeon).", "PBEsol+U search for the lowest filling of the orbitals (12 atoms, 18 k-points, spin-polarised, light settings): 62 s on 4 vCPUs (Intel Xeon).", "Together these used 2.0 vCPU-hours."]}}